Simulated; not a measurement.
{"formula": "Sn2SeS", "space_group": "Pmc2_1", "property": "dielectric response", "method": {"name": "r²SCAN perturbation theory for the field, and r²SCAN+rVV10 finite displacements for the vibrations, at 0 K", "program": "dft", "known_error": "In our tests against measurements, in r²SCAN, electronic permittivities of main-group and closed-shell compounds were typically 4% too high (65 crystals), and static ones from 20 to 40 were 16% off (20, mostly measured at room temperature)."}, "notes": ["In our tests on crystals that have gaps under 1.5 eV and no Pb or Bi, the electronic permittivity was up to 40% off.", "The indices and the reflectance, at normal incidence, hold well below the gap and above the vibrations, and the polarisability is by Clausius and Mossotti's relation. A single permittivity is a mean over directions, and the single index and the reflectance follow from the mean electronic permittivity. The principal indices are listed lowest first, and the birefringence is their spread.", "Tensors have x along a and y in the plane of a and b, and a Born tensor is that of the atom at its site's listed position, with a row for each direction of the field. An element's sites are numbered in the structure's order.", "The listed frequencies are harmonic, at Γ and transverse, with each degenerate set given once. Stability away from Γ wasn't calculated.", "The static permittivity is for a cell that keeps its shape, so it leaves out any part from a piezoelectric strain.", "The values leave out spin–orbit coupling."], "caution": "Some of these results are doubtful; see the notes after them.", "structure": {"cell": {"a": 4.034, "b": 4.538, "c": 11.339}, "sites": [["Sn", "2a", 0, 0.1071, 0], ["Sn", "2b", 0.5, 0.3547, 0.2362], ["Se", "2a", 0, 0.2367, 0.7602], ["S", "2b", 0.5, 0.2631, 0.4642]], "relaxed_in": "r²SCAN+rVV10", "starting_structure": "a calculated one from the Materials Project"}, "values": {"static_permittivity": 30.0, "electronic_permittivity": 13.9, "ionic_permittivity": 16.1, "refractive_index": 3.72, "principal_refractive_indices": [3.59, 3.73, 3.842], "birefringence": 0.252, "reflectance_below_the_gap": 0.332, "electronic_polarisability_Å3_per_formula_unit": 20.1, "static_permittivity_tensor": [[34.1, 0, 0], [0, 24.7, 0], [0, 0, 31.3]], "electronic_permittivity_tensor": [[14.8, 0, 0], [0, 12.9, 0], [0, 0, 13.9]], "born_charges_e": [{"site": "Sn1", "mean": 3.49, "tensor": [[3.66, 0, 0], [0, 2.65, -0.91], [0, -0.09, 4.16]]}, {"site": "Sn2", "mean": 3.55, "tensor": [[3.87, 0, 0], [0, 3.63, -0.55], [0, 0.24, 3.16]]}, {"site": "Se", "mean": -3.63, "tensor": [[-3.69, 0, 0], [0, -3.43, 0.73], [0, 0.61, -3.76]]}, {"site": "S", "mean": -3.42, "tensor": [[-3.84, 0, 0], [0, -2.84, 0.61], [0, 0.86, -3.56]]}], "infrared_active_frequencies_cm-1": [38, 57, 63, 66, 83, 84, 88, 130, 131, 151, 156, 162, 192, 212, 219, 234, 272], "permittivity_that_each_adds": [0.51, 0.04, 0.15, 0.35, 0.09, 0.01, 1.09, 4.77, 3.44, 0.93, 0.08, 1.28, 1.52, 0.4, 0.46, 0.9, 0.12], "other_optical_frequencies_cm-1": [41, 56, 134, 190], "highest_polar_longitudinal_frequency_cm-1": 279}, "ground_state": {"method": "r²SCAN+rVV10", "program": "dft", "energy_above_hull_meV_per_atom": 5, "magnetic_order": "none"}, "notes_on_the_results": {"notes": ["Light that passes straight through the layers has indices of 3.590 and 3.842, which differ by 0.252. The least direct gap is only 1.18 eV in r²SCAN+rVV10, whose gaps are usually too narrow, so the electronic permittivity and the figures that grow with it may be too large. In our tests r²SCAN's ε∞ was 7% above measurement in GaAs, but 29% in Cu₂O, whose band edge has d states.", "For a field straight across the layers the static permittivity is 31.3. Of the 16.1 that the ions add to the mean permittivity, 4.77 comes from the vibration at 130 cm⁻¹ (kinetic energy 61% Se and 36% Sn), 3.44 from that at 131 cm⁻¹ (61% Se and 37% Sn) and 1.52 from that at 192 cm⁻¹ (84% S). The lowest vibration that adds 0.1 or more is at 38 cm⁻¹ (77% Sn and 16% Se), and adds 0.51. The polar vibrations' mean frequency, weighted by what each adds and taken over inverse squares, is 112 cm⁻¹.", "The lowest optical vibration's kinetic energy is 77% Sn and 16% Se, and the highest one's 81% S and 16% Sn.", "The remaining notes are on the crystal's structure and ground state.", "At its size, the gap in r²SCAN+rVV10 is typically 20 to 40% too narrow, by our tests, and can be under half the real one."]}, "run_times": {"this_property": ["r²SCAN+rVV10 finite-difference Γ-point phonons with their ground state (8 atoms, 100 k-points): 1.8 min on 4 vCPUs (AMD EPYC 9R45).", "r²SCAN DFPT permittivity and Born charges with their ground state (8 atoms, 100 k-points, 440-point k-mesh for the density and further k-points of its own for the field's response): 4.7 min on 4 vCPUs (AMD EPYC).", "Together these used 26 vCPU-minutes."]}}